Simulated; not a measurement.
{"formula": "NiSi", "space_group": "Pnma", "property": "dilute substitutional solute", "of": {"solute": "Hf"}, "method": {"name": "r²SCAN supercell, relaxed in a fixed cell and corrected for its strain", "program": "dft", "known_error": "In pure non-magnetic metals, plain r²SCAN missed 22 measured heats of solution by 0.13 eV on average and up to 0.5, 32 changes of volume by 0.6 Å³ and up to 3.8, with transition metals' the worst, and 18 bindings with a vacancy by 0.07 eV and up to 0.2, and all three heats at saturation were 0.3 to 0.7 eV too high; no compound was checked."}, "notes": ["One atom of Hf took the place of one of Si or Ni in a supercell of 64 atoms that repeats every 10.1 Å, and the atoms were relaxed in the fixed cell. Each of two unlike sites was calculated.", "No site between the atoms was calculated. Each relaxation kept its starting symmetry, so a lower form with less would have been missed. Zero-point motion and the entropy of vibrations are left out."], "caution": "The crystal's structure or ground state is in some doubt; see the notes after the results.", "values": {"replaces": "Si", "heat_of_solution_from_its_element_eV": 0.38, "chemical_potential_of_the_replaced_atom_for_that_heat_from_its_element_eV": -0.31, "heat_of_solution_at_saturation_eV": 2.37, "change_of_volume_Å3_per_solute_atom": 8.4}, "structure": {"cell": {"a": 5.104, "b": 3.354, "c": 5.558}, "sites": [["Ni", "4c", 0.0078, 0.25, 0.1888], ["Si", "4c", 0.1787, 0.25, 0.5841]], "relaxed_in": "r²SCAN", "starting_structure": "a measured one from the Crystallography Open Database"}, "ground_state": {"method": "r²SCAN", "program": "dft", "energy_above_hull_meV_per_atom": 0, "magnetic_order": "none"}, "notes_on_the_results": {"notes": ["Its heat of solution on Si is 0.38 eV, counted from hcp Hf (space group P6_3/mmc). That is for the growth of the host that favours the solute most, with a chemical potential, counted from the element at 0 K, of −0.31 eV for Si, in equilibrium with solid Ni₂Si from the Materials Project. It would be 1.48 eV on Ni, in the growth that favours each. At saturation the heat on Si is 2.37 eV, with chemical potentials, counted from the elements at 0 K, of −1.97 eV for Hf and −0.30 eV for Si, in equilibrium with solid HfNi₂Si₂ from the Materials Project and solid HfNi₆Si₄ from Alexandria. The higher that is, the less dissolves.", "Relaxing moves the nearest atoms: 6 Ni by between 0.02 Å inwards and 0.31 Å outwards; 2 Si by 0.09 Å outwards on average. By the cell's stress and the host's bulk modulus, each atom of Hf would swell the crystal by 8.4 Å³, or 71% of a mean atom's volume. For the fixed cell's strain, 0.04 eV has been taken off its energy there. For so large a misfit, larger cells changed the heats by up to 0.2 eV in our tests. No moment was put on the solute.", "The remaining notes are on the crystal's structure and ground state.", "Learned potentials relaxed some other structures of this formula and put them higher, and DFT didn't calculate them, so one may still be lower."]}, "run_times": {"this_property": ["Choice of a supercell: 2 s on 16 vCPUs (Intel Xeon).", "r²SCAN single point, 6 runs: from 8 s (8 atoms, 1,536 k-points) to 3.8 min (64 atoms, 192 k-points) on 16 vCPUs (AMD EPYC), summing to 11 min.", "r²SCAN single point (8 atoms, 1,536 k-points): 13 s on 4 vCPUs (AMD EPYC).", "r²SCAN relaxation in a fixed cell, 4 runs (64 atoms, 3×3×3 k-mesh): from 45 s (4 steps) to 78 s (6 steps) on 16 vCPUs (AMD EPYC), summing to 4.3 min.", "Together these used 4.0 vCPU-hours.", "Its runs, timed or not, include those on the perfect crystal, but not any shared ones behind its elements' energies and its competing phases."]}}